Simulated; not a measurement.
{"formula": "Sb2S3", "space_group": "Pnma", "property": "orbital make-up of the electronic states", "method": {"name": "r²SCAN+rVV10, with Löwdin's projections of the states", "program": "our DFT code", "known_error": "In our tests on 61 crystals, our DFT code and VASP agreed within 0.05 eV on a centre and 1 point on a share nine times in ten, but another choice of orbitals often changes a share by 10 to 60% of itself, and typically moves a centre by 0.1 eV, or by 0.3 for an early metal's d and 0.7 for a metal's p."}, "notes": ["Our DFT code projects the states on free atoms' orbitals, made orthogonal by Löwdin's method, and our own script averages over energy, so counts and shares are approximate.", "A shell's centre is the mean energy of the middle 80% of its filled states, over all its element's atoms, and its marks are the means around their 10% and 90% points. Its count includes its share of the bonds, so a formally empty shell has one too.", "Energies are from the valence-band top, and states are counted down to −17 eV. A shell may have gaps between its marks, so its centre is a mean and needn't be a level. Weight in a distant band can pull a mark far out, and the centre too.", "The shares of the highest filled and the lowest empty state are means over any states that are degenerate with them. Those within 0.3 eV can differ, since a flatter band nearby can outweigh that state.", "The rest of the states lies in shells that aren't named, such as most elements' outer s, or in no orbital, as between the atoms.", "These states are calculated without spin–orbit coupling, which would split Sb 5p.", "The remaining notes are on the crystal's structure and ground state.", "The gap in r²SCAN+rVV10 is typically 20 to 30% too narrow, by our tests."], "caution": "The crystal's structure or ground state is in some doubt; see the notes after the results.", "structure": {"cell": {"a": 11.479, "b": 3.842, "c": 11.214}, "sites": [["Sb", "4c", 0.0289, 0.25, 0.1732], ["Sb", "4c", 0.3526, 0.25, 0.965], ["S", "4c", 0.0496, 0.25, 0.6223], ["S", "4c", 0.2046, 0.25, 0.3091], ["S", "4c", 0.376, 0.25, 0.5608]], "relaxed_in": "r²SCAN+rVV10", "starting_structure": "a calculated one from the Materials Project"}, "values": {"filled_shells": {"Sb 5s": {"electrons_per_atom": 1.9, "centre_eV": -8.08, "lower_mark_eV": -13.4, "upper_mark_eV": -1.1}, "Sb 5p": {"electrons_per_atom": 2.4, "centre_eV": null, "lower_mark_eV": null, "upper_mark_eV": -1.5}, "S 3p": {"electrons_per_atom": 4.6, "centre_eV": -2.64, "lower_mark_eV": -6.1, "upper_mark_eV": -0.6}}, "shares_within_0.3_eV_of_the_valence_band_top_percent": {"S 3p": 73, "Sb 5s": 16, "Sb 5p": 8, "the rest": 3}, "shares_within_0.3_eV_of_the_conduction_band_bottom_percent": {"Sb 5p": 61, "S 3p": 17, "Sb 5s": 3, "the rest": 19}, "shares_of_the_highest_filled_state_percent": {"S 3p": 70, "Sb 5s": 24, "Sb 5p": 3, "the rest": 3}, "shares_of_the_lowest_empty_state_percent": {"Sb 5p": 60, "S 3p": 15, "Sb 5s": 4, "the rest": 21}}, "ground_state": {"method": "r²SCAN+rVV10", "program": "our DFT code", "energy_above_hull_meV_per_atom": 0, "magnetic_order": "none"}, "notes_on_the_results": {"notes": ["Part of Sb 5p lies far down, among the s bands, which pull its lower mark down to −12.4 eV, and can pull its centre too, which comes out at −4.43 eV, so neither is given as a value.", "The remaining notes are on the crystal's structure and ground state.", "The crystal's relaxation began in space group Pmn2_1 with 20 atoms in the primitive cell, and ended within 0.03 Å of the higher symmetry of space group Pnma.", "Only estimates put some other structures of this formula higher, so one may still be lower. They rest partly on a stored DFT result in ABINIT's r²SCAN, shifted by a fit to the scale of our DFT code's r²SCAN+rVV10, and partly on a structure that a learned potential relaxed, and DFT didn't."]}, "run_times": {"this_property": ["Our DFT code, r²SCAN+rVV10 single point with density of states (20 atoms, 63 k-points, 375-point k-mesh for the density of states): 19 s on 16 vCPUs (AMD EPYC)."]}}